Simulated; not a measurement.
{"formula": "C14H12N2O5", "space_group": "P-1", "property": "band gap", "method": {"name": "HSE06, without phonons or spin–orbit coupling, but for the values that name the coupling", "program": "dft", "known_error": ""}, "notes": ["Coordinates of k are in the reciprocal axes of the conventional cell."], "values": {"band_gap_eV": 3.12, "gap_type": "indirect, but nearly direct", "valence_top_at": "zone-boundary point k = (0.5, 0.5, 0)", "conduction_bottom_at": "zone-boundary point k = (0, 0, 0.5)", "least_direct_gap_eV": 3.13, "least_direct_gap_at": "zone-boundary point k = (0.5, 0.5, 0)", "band_gap_with_spin_orbit_eV": 3.12}, "structure": {"cell": {"a": 5.243, "b": 9.255, "c": 13.449, "alpha": 74.46, "beta": 87.19, "gamma": 76.72}, "sites": [["C", "2i", 0.0023, 0.3448, 0.378], ["C", "2i", 0.1086, 0.777, 0.5496], ["C", "2i", 0.1183, 0.0825, 0.8218], ["C", "2i", 0.2757, 0.6024, 0.1253], ["C", "2i", 0.2914, 0.8489, 0.5654], ["C", "2i", 0.3008, 0.651, 0.0202], ["C", "2i", 0.2852, 0.1896, 0.7832], ["C", "2i", 0.323, 0.2429, 0.6778], ["C", "2i", 0.3931, 0.1984, 0.961], ["C", "2i", 0.4165, 0.6551, 0.1893], ["C", "2i", 0.4171, 0.2421, 0.8525], ["C", "2i", 0.4387, 0.8314, 0.6607], ["C", "2i", 0.4695, 0.7492, 0.977], ["C", "2i", 0.4835, 0.3444, 0.6422], ["H", "2i", 0.0273, 0.8109, 0.472], ["H", "2i", 0.0959, 0.0374, 0.9043], ["H", "2i", 0.1518, 0.5243, 0.1611], ["H", "2i", 0.1927, 0.6125, 0.9694], ["H", "2i", 0.2308, 0.2049, 0.6227], ["H", "2i", 0.245, 0.0795, 0.2507], ["H", "2i", 0.2486, 0.6724, 0.7343], ["H", "2i", 0.2803, 0.5255, 0.3283], ["H", "2i", 0.2648, 0.1237, 0.9971], ["H", "2i", 0.3427, 0.9342, 0.4995], ["H", "2i", 0.4916, 0.7817, 0.8941], ["H", "2i", 0.5145, 0.3885, 0.5606], ["O", "2i", 0.072, 0.6072, 0.7165], ["O", "2i", 0.149, 0.0613, 0.1932], ["O", "2i", 0.1667, 0.396, 0.4147], ["O", "2i", 0.406, 0.7313, 0.745], ["O", "2i", 0.4054, 0.0838, 0.3447], ["N", "2i", 0.0046, 0.9603, 0.242], ["N", "2i", 0.3917, 0.6078, 0.2936]], "relaxed_in": "r²SCAN+rVV10", "starting_structure": "a measured one from the Crystallography Open Database"}, "ground_state": {"method": "r²SCAN+rVV10", "program": "dft", "energy_above_hull_meV_per_atom": 266, "band_gap_eV": 2.43, "magnetic_order": "none"}, "notes_on_the_results": {"notes": ["Spin–orbit coupling doesn't change the gap in r²SCAN on this structure, and so is taken not to change HSE06's.", "The remaining notes are on the crystal's structure and ground state.", "Its volume ends 8% smaller than in the measured structure from which it began. The calculation leaves out thermal and zero-point expansion."]}, "run_times": {"this_property": ["HSE06 single point with band energies (66 atoms, 20 k-points, bands at 6 k-points): 47 s on 32 vCPUs (Intel Xeon).", "r²SCAN single point, 2 runs (66 atoms): 16 s (24 k-points) and 33 s (80 k-points) on 16 vCPUs (Intel Xeon).", "r²SCAN single point with band energies, 2 runs (66 atoms, 24 k-points): 24 s (bands at 28 k-points) and 30 s (bands at 53 k-points) on 16 vCPUs (Intel Xeon).", "r²SCAN+SOC single point with band energies (66 atoms, 24 k-points, with a search for the band edges over many further k-points): 17 s on 16 vCPUs (AMD EPYC).", "Together these used 57 vCPU-minutes.", "Of these, the runs added for a study of the band edges with spin–orbit coupling (methods run: r²SCAN, r²SCAN+SOC) used 32 vCPU-minutes.", "A calculation may also rest on runs that weren't added for it."]}}